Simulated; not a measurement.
{"formula": "NbMo5", "space_group": "C2/m", "property": "electric field gradients and quadrupole couplings", "method": {"name": "r²SCAN", "program": "dft", "known_error": "In our tests on 74 crystals, 83 quadrupole couplings of various elements lay typically 10% from the measured ones, and within 25% four times in five, though small ones can be far off."}, "caution": "Some of these results are doubtful; see the notes after them.", "structure": {"cell": {"a": 9.522, "b": 4.492, "c": 5.487, "beta": 125.23}, "sites": [["Nb", "2a", 0, 0, 0], ["Mo", "2c", 0, 0, 0.5], ["Mo", "4i", 0.3315, 0, 0.9995], ["Mo", "4i", 0.3351, 0, 0.503]], "relaxed_in": "r²SCAN", "starting_structure": "a calculated one from the Alexandria database"}, "values": {"sites": null}, "ground_state": {"method": "r²SCAN", "program": "dft", "energy_above_hull_meV_per_atom": 2, "magnetic_order": "none"}, "notes_on_the_results": {"notes": ["The gradients are for atoms at rest. Vzz is the tensor's principal value of largest size, in 10²¹ V/m², and η its asymmetry. C_Q is the size of eQVzz/h, for ⁹³Nb, which has spin 9/2 and Q = −320 mb (Stone, IAEA, INDC(NDS)-0833, 2021). A site's number counts its element's sites in the structure's order. None is given as a value, since a gradient at Nb didn't settle.", "The gradient at Nb didn't settle, since its Vzz of about −0.32 changes by 0.20 on a coarser mesh of k-points.", "Vzz at other sites: Mo1 +1.82, Mo2 +1.07, Mo3 +0.91.", "At another element's site that isn't called unsure, a coarser mesh of k-points may change the gradient by up to a quarter, or by 0.04 × 10²¹ V/m² where it is small."]}, "run_times": {"this_property": ["r²SCAN single point with electric field gradients, 2 runs (6 atoms): 12 s (1,920 k-points) and 26 s (3,888 k-points) on 16 vCPUs (AMD EPYC)."]}}